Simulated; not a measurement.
{"formula": "SrTeO4", "space_group": "P2/c", "property": "relaxed structure and formation energy", "method": {"name": "r²SCAN", "program": "our DFT code", "known_error": "On oxides and halides in our tests, it missed measured formation enthalpies by 0.07 eV per atom and volumes by 1% on average. Its competing phases and elements may have used any of our builds. Put on one zero, their energies agreed within 0.13 meV per atom in nine of ten, but about one magnetic run in fifty ended in another state."}, "notes": ["A learned potential took the relaxation's first steps, and DFT finished it. No distortion of lower symmetry was looked for, except any that an order of spins or orbitals brings, so the crystal may be unstable against one.", "The values with spin–orbit coupling rest on a further run, with no atom moved. All the others leave it out. In our tests on six compounds, our DFT code and VASP differed by 0.01 eV per atom on average in the coupling's effect on the formation energy.", "The hull is built from a list of measured and predicted phases of these elements, in the same method. Most of those were relaxed by a learned potential and then loosely by DFT, which in a few left the potential's cell as it was.", "A label such as O1 counts that element's sites, in the structure's order.", "The formation energy is relative to fcc Sr (ferromagnetic in r²SCAN, unlike the real metal; the moments lower that metal by about 8 meV per Sr atom), trigonal Te and O₂ molecules.", "The gap in r²SCAN is typically 20 to 30% too narrow, by our tests."], "values": {"formation_energy_eV_per_atom": -1.893, "energy_above_hull_meV_per_atom": 69, "cohesive_energy_eV_per_atom": 4.46, "band_gap_eV": 2.63, "gap_is_direct": true, "least_direct_gap_eV": 2.63, "density_g_per_cm3": 5.29, "volume_Å3_per_atom": 14.61, "magnetic_order": "none", "formation_energy_with_spin_orbit_eV_per_atom": -1.882, "band_gap_with_spin_orbit_eV": 2.63, "least_direct_gap_with_spin_orbit_eV": 2.63, "dimensions_of_bonding": 3, "is_polar": false, "nearest_neighbours_Å": {"Te–O": 1.84, "Sr–O": 2.45}, "neighbours": {"Sr": "6 O (2 at 2.45, 2 at 2.46 and 2 at 2.58 Å) [SrO₆ octahedron, angles 76 to 112°; 2 more O at 3.35 Å]", "Te": "6 O (2 at 1.84, 2 at 2.00 and 2 at 2.03 Å) [TeO₆ octahedron, uneven bonds, angles 74 to 105°]", "O1": "1 Te at 1.84 Å and 2 Sr at 2.45 and 2.58 Å", "O2": "2 Te at 2.00 and 2.03 Å (106° apart) and 1 Sr at 2.46 Å"}, "shortest_distances_of_other_pairs_Å": {"Sr–Sr": 3.47}, "lowest_mixture_of_other_formulas": [{"formula": "Sr3Te2O9", "space_group": "P6_3/mmc", "share_of_atoms": 0.778, "formation_energy_eV_per_atom": -2.113, "structure_is_by_analogy": true}, {"formula": "TeO3", "space_group": "R-3c", "share_of_atoms": 0.222, "formation_energy_eV_per_atom": -0.932, "structure_is_from": "the Materials Project"}], "energy_above_that_mixture_meV_per_atom": -42}, "measured": ["Measured on SrTeO4 (Pbcn): volume 15.40 Å³/atom (295 K, diffraction)."], "structure": {"cell": {"a": 5.471, "b": 6.084, "c": 5.274, "beta": 93.17}, "sites": [["Sr", "2e", 0, 0.1851, 0.25], ["Te", "2f", 0.5, 0.6529, 0.25], ["O", "4g", 0.2623, 0.1499, 0.6396], ["O", "4g", 0.3123, 0.4122, 0.0564]], "relaxed_in": "r²SCAN", "before_relaxation": {"source": "a guess, made by putting other elements into another crystal's structure, and relaxing or resizing it with learned potentials", "space_group": "P2/c", "cell": {"a": 5.421, "b": 6.118, "c": 5.291, "beta": 93.69}, "sites": [["Sr", "2e", 0, 0.187, 0.25], ["Te", "2f", 0.5, 0.6542, 0.25], ["O", "4g", 0.2597, 0.1474, 0.6395], ["O", "4g", 0.3086, 0.4146, 0.0532]]}}, "notes_on_the_results": {"notes": ["Through its 6 O, Sr shares edges with 2 Sr, and corners with 8 Te. Through its 6 O, Te shares edges with 2 Te, and corners with 8 Sr.", "The crystal lies 69 meV per atom above another structure of this formula, a measured one (COD 2020520) in space group Pbcn. That structure has a formation energy of −1.962 eV per atom and 15.5 Å³ per atom, and is listed with 24 atoms in its primitive cell. On its own mesh of k-points, that structure's gap is 3.2 eV in r²SCAN.", "The relaxed crystal is itself among the listed phases, one built by analogy with a form of MgTeO₄.", "No moments survive from a start with parallel spins.", "The band gap is direct, at Γ."]}, "run_times": {"relaxation_and_ground_state": ["The learned potential PET-MAD, first guess at the structure, which DFT may not use (12 atoms): 10 s on 4 vCPUs (Intel Xeon).", "Our DFT code, r²SCAN single point, 3 runs (12 atoms): from 4 s (36 k-points) to 36 s (224 k-points) on 4 vCPUs, summing to 51 s.", "Our DFT code, r²SCAN relaxation (12 atoms, 54 k-points, 7 steps): 12 s on 4 vCPUs (AMD EPYC).", "Our DFT code, r²SCAN single point with band energies (12 atoms, 54 k-points, bands at 129 k-points): 8 s on 16 vCPUs (AMD EPYC).", "Our DFT code, r²SCAN single point with band energies (12 atoms, 54 k-points, bands at 5 k-points): 6 s on 4 vCPUs (AMD EPYC).", "Our DFT code, r²SCAN+SOC single point with band energies (12 atoms, 36 k-points, bands at 12 k-points): 9 s on 16 vCPUs (AMD EPYC).", "Together these used 9.8 vCPU-minutes."]}}